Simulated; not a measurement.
{"formula": "La8AsP3S4", "space_group": "R-3m", "property": "electric field gradients and quadrupole couplings", "method": {"name": "r²SCAN+rVV10", "program": "dft", "known_error": "In our tests on 74 crystals, 83 quadrupole couplings of various elements lay typically 10% from the measured ones, and within 25% four times in five, though small ones can be far off."}, "notes": ["The gradients are for atoms at rest. Vzz is the tensor's principal value of largest size. A coupling is the size of eQVzz/h, for the isotope's tabulated quadrupole moment Q (Stone, IAEA, INDC(NDS)-0833, 2021). A site's number counts its element's sites in the structure's order."], "caution": "Some of these results are doubtful; see the notes after them.", "structure": {"cell": {"a": 8.465, "c": 20.647}, "sites": [["La", "6c", 0, 0, 0.2517], ["La", "18h", 0.1649, 0.8351, 0.5842], ["As", "3a", 0, 0, 0], ["P", "9e", 0.5, 0, 0], ["S", "3b", 0, 0, 0.5], ["S", "9d", 0.5, 0, 0.5]], "relaxed_in": "r²SCAN+rVV10", "starting_structure": "a calculated one from the Alexandria database"}, "values": {"sites": {"La1": {"Vzz_1e21_V_per_m2": 0.68, "asymmetry": 0.0, "isotope": "139La", "quadrupole_coupling_size_MHz": 3.4, "highest_NQR_line_MHz": 0.728}, "La2": {"Vzz_1e21_V_per_m2": 0.71, "asymmetry": 0.2, "isotope": "139La", "quadrupole_coupling_size_MHz": 3.54, "highest_NQR_line_MHz": 0.756}, "As": {"Vzz_1e21_V_per_m2": 1.13, "asymmetry": 0.0, "Vzz_axis": "along c", "isotope": "75As", "quadrupole_coupling_size_MHz": 8.46, "highest_NQR_line_MHz": 4.23}, "P": {"Vzz_1e21_V_per_m2": 0.48, "asymmetry": 0.01}, "S1": {"Vzz_1e21_V_per_m2": -0.64, "asymmetry": 0.0, "isotope": "33S", "quadrupole_coupling_size_MHz": 1.07, "highest_NQR_line_MHz": 0.536}, "S2": {"Vzz_1e21_V_per_m2": -0.73, "asymmetry": 0.16, "isotope": "33S", "quadrupole_coupling_size_MHz": 1.23, "highest_NQR_line_MHz": 0.615}}}, "ground_state": {"method": "r²SCAN+rVV10", "program": "dft", "energy_above_hull_meV_per_atom": 3, "magnetic_order": "none"}, "notes_on_the_results": {"notes": ["At As, a coarser mesh of k-points changes the gradient by 5%.", "By Löwdin's projections, As's p orbital along the axis of Vzz holds 1.31 electrons, and the two across it 1.31 each on average. These counts move charge from anions to cations, so they compare only between sites with like neighbours, and to about 0.03 electron. In our tests an imbalance of under 0.2 electron followed the gradient poorly.", "At La1, La2, P, S1 and S2, a coarser mesh of k-points may change the gradient by up to a quarter, or by 0.04 × 10²¹ V/m² where it is small."]}, "run_times": {"this_property": ["r²SCAN+rVV10 single point with electric field gradients, 2 runs (16 atoms): 16 s (6×6×6 k-mesh) and 18 s (448 k-points) on 16 vCPUs (AMD EPYC).", "r²SCAN+rVV10 single point (16 atoms, 8×8×8 k-mesh): 36 s on 16 vCPUs (AMD EPYC).", "Together these used 19 vCPU-minutes."]}}